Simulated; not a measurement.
{"formula": "BaMn2Si2O7", "space_group": "C2/c", "property": "orbital make-up of the electronic states", "method": {"name": "r²SCAN+U (U = 1.7 eV on Mn), with Löwdin's projections of the states", "program": "our DFT code", "known_error": "In our tests on eleven compounds of Cr to Ni, VASP's U, which acts on other orbitals than our DFT code's, gave the d states 1 to 9 points more of the valence edge, in one made the lowest empty state another band's, and moved the d states' centre up by up to 0.4 eV and the anion's p down by up to 0.6 in the five where those were compared, while another choice of orbitals often changes a share by 10 to 60% of itself."}, "notes": ["Our DFT code projects the states on free atoms' orbitals, made orthogonal by Löwdin's method, and our own script averages over energy, so counts and shares are approximate.", "A shell's centre is the mean energy of the middle 80% of its filled states, over all its element's atoms, and its marks are the means around their 10% and 90% points. Its count includes its share of the bonds, so a formally empty shell has one too.", "What a shell has below the lowest energy that is counted, as in the 2s bands of N, O and F, is left out, so its count can be short.", "Energies are from the valence-band top, and states are counted down to −12 eV, or −17 for Ba 5p. A shell may have gaps between its marks, so its centre is a mean and needn't be a level. Weight in a distant band can pull a mark far out, and the centre too.", "The U lowers the filled states of the shell that it acts on and raises the empty ones, so these figures depend on its size.", "The shares of the highest filled and the lowest empty state are means over any states that are degenerate with them. Those within 0.3 eV can differ, since a flatter band nearby can outweigh that state.", "The empty d shell of Ba is projected on for the shares, and not for the counts.", "The d shell of Ba is wide enough to take in part of the neighbours' states, so its weight in the filled states can be too high.", "These states are calculated without spin–orbit coupling, which would split Ba 5p.", "The remaining notes are on the crystal's structure and ground state.", "In our tests on oxides of divalent Mn or Ni, the gap in r²SCAN with a U was mostly too narrow, by up to 1.8 eV.", "r²SCAN+U can choose the wrong magnetic order, or give one to a crystal that really has none."], "caution": "Some of these results are doubtful; see the notes after them.", "values": {"filled_shells": {"Ba 5p": {"electrons_per_atom": 5.9, "centre_eV": -11.81, "lower_mark_eV": -11.9, "upper_mark_eV": -11.2}, "Mn 3d": {"electrons_per_atom": 5.2, "centre_eV": -2.34, "lower_mark_eV": -5.0, "upper_mark_eV": -0.6}, "Si 3p": {"electrons_per_atom": 0.9, "centre_eV": -5.42, "lower_mark_eV": -7.2, "upper_mark_eV": -3.1}, "O 2p": {"electrons_per_atom": 5.2, "centre_eV": -3.92, "lower_mark_eV": -6.6, "upper_mark_eV": -1.7}}, "shares_within_0.3_eV_of_the_valence_band_top_percent": {"Mn 3d": 52, "O 2p": 42, "Si 3p": 1, "Ba 5d": 1, "the rest": 4}, "shares_within_0.3_eV_of_the_conduction_band_bottom_percent": {"O 2p": 4, "Ba 5d": 2, "Mn 3d": 2, "the rest": 93}, "shares_of_the_highest_filled_state_percent": {"Mn 3d": 50, "O 2p": 45, "Si 3p": 1, "the rest": 3}, "shares_of_the_lowest_empty_state_percent": {"O 2p": 2, "Ba 5d": 2, "Mn 3d": 1, "the rest": 95}}, "structure": {"cell": {"a": 7.306, "b": 12.991, "c": 14.007, "beta": 90.17}, "sites": [["Ba", "8f", 0.1972, 0.0168, 0.1212], ["Mn", "4e", 0, 0.2295, 0.25], ["Mn", "4e", 0, 0.7697, 0.25], ["Mn", "8f", 0.0328, 0.2334, 0.5094], ["Si", "8f", 0.1732, 0.3986, 0.6199], ["Si", "8f", 0.214, 0.3781, 0.1349], ["O", "8f", 0.0085, 0.3263, 0.8655], ["O", "8f", 0.0853, 0.2778, 0.1149], ["O", "8f", 0.087, 0.4831, 0.1207], ["O", "8f", 0.117, 0.1091, 0.9386], ["O", "8f", 0.1731, 0.1115, 0.2982], ["O", "8f", 0.2226, 0.1334, 0.7541], ["O", "8f", 0.2477, 0.3663, 0.5149]], "relaxed_in": "r²SCAN+U (U = 1.7 eV on Mn)", "starting_structure": "a calculated one from the Materials Project"}, "ground_state": {"method": "r²SCAN+U", "program": "our DFT code", "energy_above_hull_meV_per_atom": 0, "magnetic_order": "ferrimagnetic"}, "notes_on_the_results": {"notes": ["The highest energy at which Ba 5p holds most of the states is −11.66 eV, and the next band begins 2.95 eV above that.", "The rest of the states lies in shells that aren't named, such as most elements' outer s, or in no orbital, as between the atoms. At the conduction-band bottom it is so large that the named shells are a poor description. Most metals' empty p shells aren't projected on, so their neighbours' counts and shares take in part of that weight."]}, "run_times": {"this_property": ["Our DFT code, r²SCAN+U single point with density of states, 2 runs (48 atoms, 48 k-points, 324-point k-mesh for the density of states, spin-polarised): 5.3 to 5.7 min each on 16 vCPUs (AMD EPYC).", "Of these, the runs added for the analysis of the shells (methods run: r²SCAN+U) used 90 vCPU-minutes.", "Of these, the runs added for the analysis of the band edges (methods run: r²SCAN+U) used 86 vCPU-minutes.", "A calculation may also rest on runs that weren't added for it."]}}